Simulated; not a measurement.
{"series": "The ions of Hf(O)X, in the gas", "what_changes": "the ligand X", "about": "These values are gathered from the members' own records, and the series may have further members that aren't given here. A pair of members is compared in the methods that have both. The methods disagree on it if two put it in opposite orders, each by more than any stated margin, and it's otherwise too close to tell if one is within that margin. Signs are counted likewise. A percentage is null where the mean size is within the margin. Agreement between methods doesn't show that they're right.", "quantities": [{"quantity": "the vertical ionisation energy, in eV", "methods_and_checks": ["Single points in PySCF, in a triple-zeta basis with diffuse functions (quadruple zeta for CCSD(T)), on ωB97X-D3(BJ) structures, with a shared spin–orbit shift and, unless the value is vertical, zero-point energy. A member may never have been made. The check that follows covers only the members that are marked as within it. On 24 measured vertical ionisation energies of transition metals' compounds (d⁰ and d¹⁰ halides and oxides, metallocenes and two carbonyls), ωB97M-V is off by a mean of 0.22 eV (2.3%), which passes the limit of 5% that was set beforehand, as do its trends."], "members": [{"member": "Hf(O)H (X = H)", "ωB97M-V": 7.45, "PBE0-D3(BJ)": 7.55, "r²SCAN-D4": 7.61, "B2GP-PLYP-D3(BJ)": 7.4, "CCSD(T)": 7.35}, {"member": "HfOF (X = F)", "ωB97M-V": 7.87, "PBE0-D3(BJ)": 7.99, "r²SCAN-D4": 7.97, "B2GP-PLYP-D3(BJ)": 7.86, "CCSD(T)": 7.8}, {"member": "HfOCl (X = Cl)", "ωB97M-V": 7.77, "PBE0-D3(BJ)": 7.85, "r²SCAN-D4": 7.85, "B2GP-PLYP-D3(BJ)": 7.74, "CCSD(T)": 7.7}, {"member": "HfOBr (X = Br)", "ωB97M-V": 7.69, "PBE0-D3(BJ)": 7.75, "r²SCAN-D4": 7.75, "B2GP-PLYP-D3(BJ)": 7.65, "CCSD(T)": 7.62}, {"member": "HfOI (X = I)", "ωB97M-V": 7.53, "PBE0-D3(BJ)": 7.56, "r²SCAN-D4": 7.56, "B2GP-PLYP-D3(BJ)": 7.45, "CCSD(T)": 7.43}, {"member": "HfO(OH) (X = OH, hydroxo)", "ωB97M-V": 7.36, "PBE0-D3(BJ)": 7.45, "r²SCAN-D4": 7.44, "B2GP-PLYP-D3(BJ)": 7.33, "CCSD(T)": 7.29}], "agreement": {"margin": 0.05, "all methods": {"on_each_member's_sign": {"agree": 6, "disagree": 0}, "on_each_pair's_order": {"agree": 14, "disagree": 0, "too_close_to_tell": 1}}, "PBE0-D3(BJ) against ωB97M-V": {"on_each_member's_sign": {"agree": 6, "disagree": 0}, "on_each_pair's_order": {"agree": 14, "disagree": 0, "too_close_to_tell": 1}, "mean_difference": 0.08, "mean_absolute_difference_as_percent_of_the_mean_size": 1.1, "mean_absolute_difference_in_changes_between_members_as_percent_of_their_mean_size": 15.8}, "r²SCAN-D4 against ωB97M-V": {"on_each_member's_sign": {"agree": 6, "disagree": 0}, "on_each_pair's_order": {"agree": 14, "disagree": 0, "too_close_to_tell": 1}, "mean_difference": 0.085, "mean_absolute_difference_as_percent_of_the_mean_size": 1.1, "mean_absolute_difference_in_changes_between_members_as_percent_of_their_mean_size": 21.0}, "B2GP-PLYP-D3(BJ) against ωB97M-V": {"on_each_member's_sign": {"agree": 6, "disagree": 0}, "on_each_pair's_order": {"agree": 14, "disagree": 0, "too_close_to_tell": 1}, "mean_difference": -0.04, "mean_absolute_difference_as_percent_of_the_mean_size": 0.5, "mean_absolute_difference_in_changes_between_members_as_percent_of_their_mean_size": 11.4}, "CCSD(T) against ωB97M-V": {"on_each_member's_sign": {"agree": 6, "disagree": 0}, "on_each_pair's_order": {"agree": 15, "disagree": 0}, "mean_difference": -0.08, "mean_absolute_difference_as_percent_of_the_mean_size": 1.1, "mean_absolute_difference_in_changes_between_members_as_percent_of_their_mean_size": 6.5}}}, {"quantity": "the adiabatic ionisation energy, in eV", "methods_and_checks": ["Single points in PySCF, in a triple-zeta basis with diffuse functions (quadruple zeta for CCSD(T)), on ωB97X-D3(BJ) structures, with a shared spin–orbit shift and, unless the value is vertical, zero-point energy. A member may never have been made. Each ion has the lowest form that any start reached. Other isomers weren't searched for, and may lie lower. The check that follows covers only the members that are marked as within it. On 23 measured adiabatic ionisation energies of transition metals' compounds (small oxides, carbonyls, Cp compounds and three monofluorides), ωB97M-V is off by a mean of 0.22 eV (2.9%), which passes the limit of 5% that was set beforehand, as do its trends."], "members": [{"member": "Hf(O)H (X = H)", "note": "Hf(O)H⁺ has 1 new O–H contact at a bonding distance (0.96 Å). So this value isn't comparable with an intact ion's."}, {"member": "HfOF (X = F)", "ωB97M-V": 7.75, "PBE0-D3(BJ)": 7.85, "r²SCAN-D4": 7.84, "B2GP-PLYP-D3(BJ)": 7.79, "CCSD(T)": 7.74}, {"member": "HfOCl (X = Cl)", "ωB97M-V": 7.64, "PBE0-D3(BJ)": 7.71, "r²SCAN-D4": 7.71, "B2GP-PLYP-D3(BJ)": 7.66, "CCSD(T)": 7.63}, {"member": "HfOBr (X = Br)", "ωB97M-V": 7.57, "PBE0-D3(BJ)": 7.62, "r²SCAN-D4": 7.62, "B2GP-PLYP-D3(BJ)": 7.57, "CCSD(T)": 7.56}, {"member": "HfOI (X = I)", "ωB97M-V": 7.46, "PBE0-D3(BJ)": 7.48, "r²SCAN-D4": 7.49}, {"member": "HfO(OH) (X = OH, hydroxo)", "ωB97M-V": 7.22, "B2GP-PLYP-D3(BJ)": 7.26, "CCSD(T)": 7.23}]}, {"quantity": "the adiabatic electron affinity, in eV", "methods_and_checks": ["Single points in PySCF, in a triple-zeta basis with diffuse functions (quadruple zeta for CCSD(T)), on ωB97X-D3(BJ) structures, with a shared spin–orbit shift and, unless the value is vertical, zero-point energy. A member may never have been made. Each ion has the lowest form that any start reached. Other isomers weren't searched for, and may lie lower. The check that follows covers only the members that are marked as within it. On 36 measured adiabatic electron affinities of transition metals' compounds (mostly oxides and carbonyls, with only two halides), ωB97M-V is off by a mean of 0.20 eV (9.8%), which passes the limit of 12% that was set beforehand, as do its trends."], "members": [{"member": "Hf(O)H (X = H)", "note": "It's within the check.", "ωB97M-V": 1.49, "PBE0-D3(BJ)": 1.33, "r²SCAN-D4": 1.23, "B2GP-PLYP-D3(BJ)": 1.42, "CCSD(T)": 1.69}, {"member": "HfOF (X = F)", "ωB97M-V": 1.91, "PBE0-D3(BJ)": 1.72, "r²SCAN-D4": 1.58, "B2GP-PLYP-D3(BJ)": 1.82, "CCSD(T)": 2.03}, {"member": "HfOCl (X = Cl)", "ωB97M-V": 2.0, "PBE0-D3(BJ)": 1.79, "r²SCAN-D4": 1.64, "B2GP-PLYP-D3(BJ)": 1.9, "CCSD(T)": 2.13}, {"member": "HfOBr (X = Br)", "ωB97M-V": 2.03, "PBE0-D3(BJ)": 1.82, "r²SCAN-D4": 1.67, "B2GP-PLYP-D3(BJ)": 1.93, "CCSD(T)": 2.16}, {"member": "HfOI (X = I)", "ωB97M-V": 2.07, "PBE0-D3(BJ)": 1.85, "r²SCAN-D4": 1.7, "B2GP-PLYP-D3(BJ)": 1.96, "CCSD(T)": 2.2}, {"member": "HfO(OH) (X = OH, hydroxo)", "ωB97M-V": 1.6, "PBE0-D3(BJ)": 1.41, "r²SCAN-D4": 1.29, "B2GP-PLYP-D3(BJ)": 1.52, "CCSD(T)": 1.74}], "agreement": {"margin": 0.05, "all methods": {"on_each_member's_sign": {"agree": 6, "disagree": 0}, "on_each_pair's_order": {"agree": 12, "disagree": 0, "too_close_to_tell": 3}}, "PBE0-D3(BJ) against ωB97M-V": {"on_each_member's_sign": {"agree": 6, "disagree": 0}, "on_each_pair's_order": {"agree": 13, "disagree": 0, "too_close_to_tell": 2}, "mean_difference": -0.197, "mean_absolute_difference_as_percent_of_the_mean_size": 10.6, "mean_absolute_difference_in_changes_between_members_as_percent_of_their_mean_size": 8.9}, "r²SCAN-D4 against ωB97M-V": {"on_each_member's_sign": {"agree": 6, "disagree": 0}, "on_each_pair's_order": {"agree": 13, "disagree": 0, "too_close_to_tell": 2}, "mean_difference": -0.332, "mean_absolute_difference_as_percent_of_the_mean_size": 17.9, "mean_absolute_difference_in_changes_between_members_as_percent_of_their_mean_size": 17.1}, "B2GP-PLYP-D3(BJ) against ωB97M-V": {"on_each_member's_sign": {"agree": 6, "disagree": 0}, "on_each_pair's_order": {"agree": 13, "disagree": 0, "too_close_to_tell": 2}, "mean_difference": -0.0917, "mean_absolute_difference_as_percent_of_the_mean_size": 5.0, "mean_absolute_difference_in_changes_between_members_as_percent_of_their_mean_size": 6.3}, "CCSD(T) against ωB97M-V": {"on_each_member's_sign": {"agree": 6, "disagree": 0}, "on_each_pair's_order": {"agree": 12, "disagree": 0, "too_close_to_tell": 3}, "mean_difference": 0.142, "mean_absolute_difference_as_percent_of_the_mean_size": 7.7, "mean_absolute_difference_in_changes_between_members_as_percent_of_their_mean_size": 10.0}}}, {"quantity": "the peak of the total cross section for ionisation by electrons, in Å²", "methods_and_checks": ["The binary-encounter-Bethe (BEB) model, on PySCF's Hartree–Fock orbitals with its threshold moved to DFT's ionisation energy, or on G₀W₀'s levels from ωB97X-D3(BJ). Both have core potentials beyond Ne. On 1 measured peak cross section of a transition metal's compound, BEB on Hartree–Fock's levels is off by 0.30 Å² (2.0%), but that is too few to judge."], "members": [{"member": "Hf(O)H (X = H)", "BEB on Hartree–Fock's levels": 6.76, "BEB on G₀W₀'s levels": 7.56}, {"member": "HfOF (X = F)", "BEB on Hartree–Fock's levels": 6.66, "BEB on G₀W₀'s levels": 7.72}, {"member": "HfOCl (X = Cl)", "BEB on Hartree–Fock's levels": 8.87, "BEB on G₀W₀'s levels": 10.1}, {"member": "HfOBr (X = Br)", "BEB on Hartree–Fock's levels": 9.72, "BEB on G₀W₀'s levels": 10.9}, {"member": "HfOI (X = I)", "BEB on Hartree–Fock's levels": 11.0, "BEB on G₀W₀'s levels": 12.2}, {"member": "HfO(OH) (X = OH, hydroxo)", "BEB on Hartree–Fock's levels": 7.75, "BEB on G₀W₀'s levels": 8.96}], "agreement": {"BEB on G₀W₀'s levels against BEB on Hartree–Fock's levels": {"on_each_member's_sign": {"agree": 6, "disagree": 0}, "on_each_pair's_order": {"agree": 14, "disagree": 1}, "mean_difference": 1.11, "mean_absolute_difference_as_percent_of_the_mean_size": 13.2, "mean_absolute_difference_in_changes_between_members_as_percent_of_their_mean_size": 8.3}}}, {"quantity": "the mean static electronic polarisability, in Å³", "methods_and_checks": ["ωB97M-V without its VV10 term, in PySCF, with all electrons in x2c-TZVPPall and diffuse functions. The polarisability is the electronic part alone, from the dipole in small static fields. The check that follows covers only the members that are marked as within it. On 16 measured polarisabilities (of hydrides, halides, three metallocenes and OsO4), ωB97M-V is off by a mean of 0.31 Å³ (3.6%), which passes the limit of 6% that was set beforehand, as do its trends."], "members": [{"member": "Hf(O)H (X = H)", "ωB97M-V": 11.3}, {"member": "HfOF (X = F)", "ωB97M-V": 10.4}, {"member": "HfOCl (X = Cl)", "ωB97M-V": 12.4}, {"member": "HfOBr (X = Br)", "ωB97M-V": 13.6}, {"member": "HfOI (X = I)", "ωB97M-V": 15.6}, {"member": "HfO(OH) (X = OH, hydroxo)", "ωB97M-V": 11.5}]}]}